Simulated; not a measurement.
{"material": "amorphous Ta₆₆N₃₄", "nominal_atomic_percent": {"N": 34.0, "Ta": 66.0}, "how_its_cells_were_made": "The learned potential PET-MAD-S 1.6 cooled 6 melts of about 100 atoms (starting temperature 4200 to 4500 K) at 93 to 300 K/ps, with its pressure corrected to DFT's, to 45% of their starting temperature, and then to 300 K in a few ps. VASP, in r²SCAN at one k-point, without spin, then relaxed each glass's atoms and volume at 0 K. Springs keep nitrogen atoms from pairing while a cell is hot, so a real melt might lose that nitrogen as gas. So fast a quench leaves more disorder than a real glass has, and the composition may really crystallise or unmix.", "cells": 6, "density": {"method": "The volume that VASP's r²SCAN gave after the learned potential's quench.", "known_error": "Against 31 measured amorphous metals it was 3% high on average, and its root-mean-square error in a change was 9%.", "g_per_cm3": 14.5}, "resistivity": {"method": "Calculated by the Kubo–Greenwood formula, in r²SCAN without spin, by our plane-wave PAW DFT code, at 500 eV on a shifted 3×3×3 mesh. The formula's delta function is broadened to a half-width of 0.1 eV at 1/e of its height. The cells' conductivities are averaged over the axes and then over the cells. The structure is VASP's relaxed one, with no thermal motion, so the temperature enters only by the Fermi function. Spin–orbit coupling, localisation beyond the cell, and a real sample's impurities, voids and surfaces are left out.", "known_error": "It narrowly missed our bar on 93 measured amorphous metals with under 40% of Mn, Fe and Co. It was about 10% low on average, and the root-mean-square error of the logarithm was 26% (32% among films), against 53% for one constant. By a split made afterwards, the 71 that are based on transition metals give 21% against 28%, with 83% of clearly different pairs in the right order, where our bar is 85%. All ten that measure over 300 µΩ cm came out at 0.4 to 0.7 of that. Only one of the 93 held nitrogen, and none was a boride or phosphide of an early transition metal.", "numerical_tests": "In tests on other cells, a 4×4×4 mesh moved seven resistivities by −2 to +7%. In PBEsol, 200 atoms moved three glasses' by about 1%, and raised a better conductor's by 19%. Our own sum on VASP's matrix elements agreed within 3% in three cells, in r²SCAN and PBEsol.", "cautions": ["Some of these results are doubtful; see the notes after them."], "at_300_k_microohm_cm": 244.0, "its_standard_error_over_the_cells": 5.0, "by_cell_microohm_cm": {"1": 260.0, "2": 230.0, "3": 249.0, "4": 257.0, "5": 234.0, "6": 238.0}, "at_other_broadenings_microohm_cm": {"0.05 eV": 275.0, "0.2 eV": 228.0, "0.4 eV": 214.0}, "notes_on_the_results": {"cautions": ["In cell 6, Bragg reflections are stronger than in most of our glasses, and such partial order can lower the resistivity.", "In cells 1, 2, 3, 4, 5 and 6, the program found no broadening at which the conductivity is level at 300 K.", "The ten checked alloys that were calculated at over 200 µΩ cm came out at 0.5 to 1.4 of their measured values, and mostly too low."]}}, "thermal_conductivity": {"method": "The electrons' part is from the same Kubo–Greenwood sums, in r²SCAN without spin, by our plane-wave PAW DFT code. The vibrations' part is by the harmonic theory of Allen and Feldman, in r²SCAN without spin, by our plane-wave PAW DFT code. That relaxed the atoms of cells 1 and 2 again, and found the force constants by perturbation theory, at 500 eV and Γ with the levels smeared by 0.2 eV. They were interpolated to 4×4×4 wavevectors, and the theory's delta function was given a standard deviation of 0.55 to 0.56 meV. The structure is frozen at every temperature. Anharmonicity and the long free paths of sound waves are left out.", "known_error": "It failed our check on 17 totals from laboratories, with a root-mean-square error of the logarithm of 44%, against 42% for a guess from one resistivity for all. Without one paper's three Fe–Sn films, whose values are indirect, those are 27 and 39%. By a split made afterwards, the seven non-magnetic ones, all bulk glasses of Zr or Pd, give 9 and 15%, but are too few to judge by. The electrons' part has the resistivity's error. In five non-magnetic glasses the vibrations' part was 0.4 to 0.8 of what the measured total leaves after the Wiedemann–Franz law. Only room temperature was compared.", "cautions": ["Some of these results are doubtful; see the notes after them."], "total_at_300_k_w_per_m_k": 3.53, "electrons_part_at_300_k_w_per_m_k": 3.03, "their_lorenz_number_v2_per_k2": 2.46e-08, "vibrations_part_at_300_k_w_per_m_k": 0.51, "total_by_temperature_w_per_m_k": {"100 K": 1.4, "150 K": 1.95, "200 K": 2.48, "250 K": 3.01, "300 K": 3.53, "400 K": 4.61, "500 K": 5.71, "600 K": 6.84}, "notes_on_the_results": {"cautions": ["In cell 1, some interpolated modes away from Γ are imaginary, and are left out."]}}, "thermopower": {"method": "The same Kubo–Greenwood sums, in r²SCAN without spin, by our plane-wave PAW DFT code.", "known_error": "It isn't converged in the mesh or the broadening, and halving or doubling that flipped its sign in about a third of 270 alloys. In three papers' nine glasses, eight of them based on Ca or Ga, its sign was right, and its root-mean-square error was 4 µV/K, against 6 for guessing zero. It didn't follow their changes with composition.", "at_300_k_microvolt_per_k": -1.8, "its_standard_error_over_the_cells": 2.0, "at_other_broadenings_microvolt_per_k": {"0.05 eV": 3.0, "0.2 eV": -2.4}}, "density_of_states": {"method": "Our sums over the same levels, in r²SCAN without spin, by our plane-wave PAW DFT code, each broadened by exp(−x²/s²) with s = 0.15 eV, and counting both spins.", "known_error": "It wasn't checked against measurements. A measured Sommerfeld coefficient is larger than the bare one, by the electrons' coupling to vibrations and spins.", "at_the_fermi_level_per_ev_and_atom": 0.41, "bare_sommerfeld_coefficient_mj_per_k2_and_mole_of_atoms": 0.97, "by_depth_below_the_fermi_level_per_ev_and_atom": {"0.5 eV": 0.5, "1 eV": 0.59, "1.5 eV": 0.66, "2 eV": 0.69, "2.5 eV": 0.7, "3 eV": 0.57, "3.5 eV": 0.38, "4 eV": 0.24, "4.5 eV": 0.3, "5 eV": 0.43, "5.5 eV": 0.6, "6 eV": 0.69, "6.5 eV": 0.64, "7 eV": 0.55, "7.5 eV": 0.51, "8 eV": 0.34}}, "thermodynamics": {"method": "Our harmonic sums over the modes of cells 1 and 2, in r²SCAN without spin, by our plane-wave PAW DFT code, at constant volume and with no part for electrons or spins.", "known_error": "They weren't checked against measurements. They leave out anharmonicity, expansion, the glass transition and the configurational entropy.", "heat_capacity_j_per_g_k": {"100 K": 0.102, "150 K": 0.129, "200 K": 0.148, "250 K": 0.16, "300 K": 0.17, "400 K": 0.181, "500 K": 0.187, "600 K": 0.191}, "vibrational_entropy_at_300_k_j_per_k_and_mole_of_atoms": 28.7, "zero_point_energy_mev_per_atom": 48.8}, "notes_on_the_results": {"remarks": ["4 of the 6 melts showed Bragg peaks at first, and ended amorphous only when cooled again, faster."]}, "run_times": ["r²SCAN ground state and Kubo–Greenwood sums in our DFT code, 6 runs (100 atoms): 176 to 228 s each on 16 vCPUs (AMD EPYC).", "r²SCAN relaxation, perturbation theory and Allen–Feldman sums in our DFT code, 2 runs (100 atoms): 512 to 525 s each on 16 vCPUs (AMD EPYC)."]}